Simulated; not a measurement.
{"formula": "KNaZnS2", "space_group": "C2/c", "property": "refractive index and optical absorption", "method": {"name": "r²SCAN+rVV10 by independent particles, moved to HSE06's gap, without excitons, local fields, phonons or spin–orbit coupling", "program": "dft", "known_error": "In our tests on 54 crystals with direct gaps over 1.2 eV, it missed the refractive index measured below the gap by 3% on average, while Abbe numbers were about a quarter too high, and absorption near the edge was often only half the measured."}, "notes": ["The onsets share the error of HSE06's gap. In our tests on 150 semiconductors to which it gave 1 to 4 eV, HSE06 missed the measured gap by 0.3 eV on average, and was up to about 1 eV too narrow in ionic ones.", "The remaining notes are on the crystal's structure and ground state.", "The gap in r²SCAN+rVV10 is typically 20 to 30% too narrow, by our tests."], "structure": {"cell": {"a": 8.36, "b": 11.111, "c": 6.434, "beta": 126.46}, "sites": [["K", "4e", 0, 0.1231, 0.25], ["Na", "4e", 0, 0.7664, 0.25], ["Zn", "4e", 0, 0.4946, 0.25], ["S", "8f", 0.1883, 0.3923, 0.1469]], "relaxed_in": "r²SCAN+rVV10", "starting_structure": "a calculated one, made by putting other elements into a structure from the Materials Project or the Crystallography Open Database and relaxing it with the learned potential PET-OMat"}, "values": {"refractive_index_at_long_wavelengths": 1.96, "electronic_permittivity": 3.85, "refractive_index_at_589_nm": 2.03, "refractive_index_at_589_nm_by_polarisation": {"along b": 2.0, "perpendicular to the bc plane": 2.01, "along c": 2.09}, "birefringence_at_long_wavelengths": 0.086, "birefringence_at_589_nm": 0.091, "abbe_number": 19, "onset_of_direct_absorption_at_1_per_μm_eV": 3.59, "onset_above_band_gap_eV": 0.07, "onset_of_direct_absorption_at_10_per_μm_eV": 4.61, "direct_absorption_at_589_nm_per_μm": 0, "efficiency_of_an_ideal_solar_cell_0.5_μm_thick_by_direct_absorption_percent": 0.9}, "ground_state": {"method": "r²SCAN+rVV10", "program": "dft", "energy_above_hull_meV_per_atom": 31, "magnetic_order": "none"}, "notes_on_the_results": {"notes": ["Every transition is moved up by 0.61 eV, which makes the least direct gap 3.52 eV, as in HSE06. That is also its band gap.", "The transition across r²SCAN+rVV10's least direct gap, at Γ, is allowed: its Kane energy 2|p|²/m is 2.26 eV, as a mean over polarisations. Another strong transition lies only 0.07 eV higher, and isn't counted.", "Some polarisation reaches 1 per μm at 3.53 eV, and at 3.94 eV all of them do, a spread of 0.40 eV. The first polarisation lies along b and the last at 8° from c, 90° apart.", "Up to 11 eV, the mean ε₂, smoothed by 0.1 eV, has a peak of 7.3 at 6.6 eV."]}, "run_times": {"this_property": ["HSE06 single point with band energies (10 atoms, 40 k-points, bands at 5 k-points): 17 s on 16 vCPUs (Intel Xeon).", "r²SCAN+rVV10 single point with independent-particle optics (10 atoms, 80 k-points, 87 bands, k·p interpolation between the k-points): 27 s on 4 vCPUs (AMD EPYC).", "r²SCAN+rVV10 single point with independent-particle optics (10 atoms, 80 k-points, 1 k-point for the optics, 21 empty bands): 16 s on 4 vCPUs (AMD EPYC).", "Together these used 7.4 vCPU-minutes."]}}